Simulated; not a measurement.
{"formula": "Cs2NpV3F12", "space_group": "C2/m", "property": "plasma frequency and Fermi velocity", "method": {"name": "r²SCAN+U (U = 1 eV on Np and 1 eV on V)", "program": "The DFT code and BoltzTraP2 26.3.1", "known_error": "In our tests on 28 metals, its plasma frequencies missed the measured ones by 13% in the median and were mostly too high, most of all in the magnets Fe and FeSn, at 1.7 and 2.6 times the measured."}, "notes": ["BoltzTraP2 interpolated the bands from 531 irreducible k-points. The sums over the Fermi surface are at 300 K, without spin–orbit coupling. The plasma frequency is Drude's, unscreened. All electrons are taken to have one mean free path λ, which isn't calculated. Correlations that make electrons heavier are left out.", "In reality an actinide's 5f bands are much changed by spin–orbit coupling and by correlation, which are left out, so these figures are only a rough guide wherever those bands reach the Fermi level.", "These figures depend on the U, and this method can leave a real Mott insulator metallic.", "These are the figures of the magnetic order that is given, and can change much with that order.", "The remaining notes are on the crystal's structure and ground state.", "The ground state's moments on neptunium are the spins alone, without the orbital moments that spin–orbit coupling brings. The real moments on neptunium, and their order, may be quite different, or they may vanish.", "r²SCAN+U can choose the wrong magnetic order, or give one to a crystal that really has none.", "With a U, an order of the d orbitals can distort a crystal far more than it really does."], "caution": "Some of these results are doubtful; see the notes after them.", "structure": {"cell": {"a": 12.858, "b": 7.419, "c": 7.762, "beta": 125.28}, "sites": [["Cs", "4i", 0.3968, 0, 0.6384], ["Np", "2a", 0, 0, 0], ["V", "2c", 0, 0, 0.5], ["V", "4e", 0.25, 0.25, 0], ["F", "4i", 0.0969, 0, 0.3607], ["F", "4i", 0.2334, 0, 0.0917], ["F", "8j", 0.1059, 0.28, 0.0275], ["F", "8j", 0.1198, 0.1965, 0.6937]], "relaxed_in": "r²SCAN+U (U = 1 eV on Np and 1 eV on V)", "starting_structure": "a calculated one from the Alexandria database"}, "values": {"plasma_frequency_eV": 0.55, "rms_fermi_velocity_1e5_m_per_s": 0.67, "resistivity_times_mean_free_path_1e-16_ohm_m2": 119, "lowest_plasma_frequency_eV": 0.17, "highest_plasma_frequency_eV": 0.78, "resistivity_times_mean_free_path_along_best_axis_1e-16_ohm_m2": 62.3, "resistivity_times_mean_free_path_along_worst_axis_1e-16_ohm_m2": 770, "spin_polarisation_of_current_percent": 100}, "ground_state": {"method": "r²SCAN+U", "program": "dft", "energy_above_hull_meV_per_atom": 47, "magnetic_order": "ferromagnetic", "kind_of_order_is_decided_in_this_method": false}, "notes_on_the_results": {"notes": ["The plasma frequency is 0.78 eV at 19° from the normal to the ab plane, 0.51 along b and 0.17 at 19° from a, with a root mean square of 0.55.", "The resistivity times λ is 62.3 × 10⁻¹⁶ Ω m² at 19° from the normal to the ab plane, 126 along b and 770 at 19° from a, with a harmonic mean of 119.", "The mean plasma frequency is 0.55 eV for the majority spin and 0.00 eV for the minority spin, which add in squares. In these sums the two spins have 0.42 and 0.00 states per eV and atom. With one relaxation time, the current's spin polarisation is 100%, in favour of the majority spin.", "A plasma frequency under 0.2 eV may be mostly the k-mesh's noise.", "The remaining notes are on the crystal's structure and ground state.", "The crystal's relaxation moved far from the starting structure.", "The crystal's relaxation began in space group R-3m with 18 atoms in the primitive cell, and didn't keep that symmetry.", "The magnetic order is undecided, since the lowest states are too close to rank with confidence.", "The ground state's Fermi level lies about 0.1 eV below a gap of about 1.9 eV, with 1 hole between them for every 18 atoms.", "The crystal comes out as a metal with its U, which suits insulators: a U favours moments, and an order of charges or orbitals that would open a gap can be missed."]}, "run_times": {"this_property": ["r²SCAN+U single point with band energies, 5 runs (18 atoms, 320 k-points, spin-polarised): from 93 s (bands at 198 k-points) to 4.0 min (bands at 320 k-points) on 16 vCPUs, summing to 15 min.", "BoltzTraP2, band interpolation and Boltzmann transport, 3 runs (18 atoms, 3 bands): from 3 s (72 irreducible k-points) to 3 s (531 irreducible k-points) on 4 vCPUs (Intel Xeon), summing to 9 s.", "Together these used 4.0 vCPU-hours."]}}